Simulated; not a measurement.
{"series": "Guests making the same hops into vacancies of amorphous WN, in which only the guest changes", "guest": "Sn", "host": "amorphous WN", "what": "One Sn atom on a site of W, hopping into a vacancy of that site's element beside it. A real glass needn't diffuse by vacancies, which can close up, above all when it's warm.", "method": "Plane-wave PAW DFT in our DFT code, in neutral cells at the host's own lattice, with a Gaussian smearing of 0.1 eV and no vibrational terms. r²SCAN relaxed the atoms to about 0.025 eV/Å, and ran climbing-image elastic bands to 0.06, at the one k-point (¼, ¼, ¼) and without the program's default test that a top has only one unstable direction. Its energies are single points with a search for lower electronic states, on a shifted 2×2×2 mesh, with a smooth cutoff centred on 510 eV, and are extrapolated to no smearing. PBEsol and RPBE have the same structures, scaled to the host's volume in that functional, with no relaxation or search of their own, so a very low barrier can come out negative. They start from r²SCAN's state, or for a foreign guest from V to Ni afresh, with a moment on it.", "search": "The learned potential PET-MAD-S 1.6 tried 24 random vacancies, each with up to three of its nearest like atoms. 24 stayed open at both ends of a hop with a barrier, and each took its easiest such hop. r²SCAN ran 12 of them for the host's own atom, and these are among those that it confirmed. So they aren't a fair sample of all its sites, and probably favour that atom over a guest. A guest starts from that atom's band. The potential also relaxed three bowed paths for it, and r²SCAN ran the lowest that went another way, if that was about as low. Other neighbours' hops, and the vacancy's way back round the guest, weren't tried.", "definitions": "The substitution energy is that of exchanging a host atom for the guest, with both elements as reservoirs. It and the binding count from any lower state to which the host relaxed once its atom was put back (host_settled_by_eV). A vacancy's formation energy is against its own element too. The binding is positive where the guest makes the vacancy cheaper to form. The barrier is the path's top over its start. The activation over the host's own atom is the guest's barrier, less that atom's on the same hop and less the binding. An element's reference is its crystal, relaxed in each functional: white (β) Sn; body-centred cubic W. A rate is (kT/h) exp(−barrier/kT), with that prefactor assumed, for a guest that is already at the start. It ignores the hop back, and so is no rate of diffusion. Neighbours lie within 0.45 Å of the sum of the two covalent radii. Charges and volumes are Bader's, and are null where the program warned of unstable basins at or beside the guest, and for Be, whose charges proved erratic. Moments are Hirshfeld's, and in a host that is otherwise no magnet a small one on the cell alone may be an artefact. atoms_near lists those within 3.6 Å of the guest, by their x, y and z from it in Å. band is at the one k-point, and gives each image's distance of the guest from its start in Å, and its energy in eV. Of the other bands, an unfinished one was usually stopped as too high, so its top is no saddle, and one to no well ends under 0.05 eV below its top. band's_warnings are the program's own codes. estimated_change_at_a_relaxed_volume_eV comes from the pressures and the bulk modulus, and isn't included in any value.", "lab_check": "This sort of host hasn't been checked. In metallic glasses, changes between guests in the main method's mean activation over the host's own atom missed those in measured activation energies of diffusion by 105% of their size.", "known_errors": "Sites differ, and one guest's barriers in one host scatter by a median 60% of their mean. A missed path leaves a barrier too high. Twice as many bowed paths from another seed moved 48 barriers by a mean of 0.000 eV (0.0% of their mean size). Going from the one k-point to the mesh moved 1309 barriers of voids and vacancies by a mean of 0.05 eV (5% of their mean size), and a 3×3×3 mesh then moved 16 voids' barriers by a mean of 0.02 eV (1% of their mean size). VASP's r²SCAN, on the same structures, differed from 23 barriers by a mean of 0.005 eV (0.5% of their mean size). The test of a top's order left 13 voids' barriers unchanged, 12 of them in metallic glasses. Three more, in trial cells of nitrides, gave no comparison, as the repeat found a lower start. No larger cell was tried.", "the_host": {"cells": "3 periodic cells with no surface, chosen from four or five for a low energy and no strong Bragg peak, though so small a cell can be partly ordered or demixed. Learned potentials quenched them from the melt (NEP89, under 1 GPa, at about 200 and 500 K/ps; PET-MAD-S 1.6 at about 300 K/ps), with springs to keep hot anions from pairing. The learned PET-MAD-S 1.6 annealed each briefly and kept whichever of 360 or more local disturbances, swaps of unlike atoms among them, lowered it, and r²SCAN relaxed it to about zero stress. Such a glass can still settle further, and a deposited film can be more porous, less pure or crystalline.", "atoms_in_a_cell": {"N": 56, "W": 56}, "in_r²SCAN_without_spin": {"density_g_cm3": 14.01, "one_cell's_rough_bulk_modulus_GPa": 280, "states_at_the_Fermi_level_per_eV_and_atom": 0.3, "mean_Bader_charges_e": {"N": -1.47, "W": 1.47}}}, "over_the_hops": {"on_W_sites": {"substitution_energy_eV": {"count": 4, "mean": {"r²SCAN": 2.45, "PBEsol": 2.48, "RPBE": 2.32}, "r²SCAN's_range": [1.84, 3.41], "r²SCAN's_standard_error": 0.34, "methods'_agreement_beyond_0.05_eV": {"on_each_member's_sign": {"agree": 4, "disagree": 0}, "on_each_pair's_order": {"agree": 5, "disagree": 0, "too_close_to_tell": 1}}}, "binding_to_the_vacancy_eV": {"count": 2, "mean": {"r²SCAN": 0.53, "PBEsol": 0.5, "RPBE": 0.4}, "r²SCAN's_range": [0.52, 0.54], "r²SCAN's_standard_error": 0.01, "methods'_agreement_beyond_0.05_eV": {"on_each_member's_sign": {"agree": 2, "disagree": 0}, "on_each_pair's_order": {"agree": 0, "disagree": 0, "too_close_to_tell": 1}}}, "barrier_eV": {"count": 3, "mean": {"r²SCAN": 0.3, "PBEsol": 0.23, "RPBE": 0.27}, "r²SCAN's_range": [0.2, 0.39], "r²SCAN's_standard_error": 0.05, "methods'_agreement_beyond_0.05_eV": {"on_each_member's_sign": {"agree": 3, "disagree": 0}, "on_each_pair's_order": {"agree": 1, "disagree": 1, "too_close_to_tell": 1}}}, "activation_over_the_host's_own_atom_eV": {"count": 2, "mean": {"r²SCAN": -1.4, "PBEsol": -1.4, "RPBE": -1.23}, "r²SCAN's_range": [-1.6, -1.2], "r²SCAN's_standard_error": 0.2, "methods'_agreement_beyond_0.05_eV": {"on_each_member's_sign": {"agree": 2, "disagree": 0}, "on_each_pair's_order": {"agree": 1, "disagree": 0}}}}}, "hops": [{"hop": 1, "cell": 1, "between_sites_of": "W", "barrier_eV": {"r²SCAN": 0.2, "PBEsol": 0.16, "RPBE": 0.22}, "end_over_start_eV": {"r²SCAN": -0.61, "PBEsol": -0.72, "RPBE": -0.32}, "substitution_energy_eV": {"r²SCAN": 1.84, "PBEsol": 1.95, "RPBE": 1.6}, "binding_to_the_vacancy_eV": {"r²SCAN": 0.54, "PBEsol": 0.54, "RPBE": 0.46}, "activation_over_the_host's_own_atom_eV": {"r²SCAN": -1.2, "PBEsol": -1.23, "RPBE": -1.03}, "barrier_of_the_host's_own_atom_eV": {"r²SCAN": 0.86, "PBEsol": 0.86, "RPBE": 0.79}, "vacancy's_formation_energy_with_no_guest_eV": {"PBEsol": 2.28, "RPBE": 1.37}, "log10_of_the_hop's_rate_per_s": {"100 °C": {"r²SCAN": 10.2, "PBEsol": 10.7, "RPBE": 9.9, "spread": 0.8}, "400 °C": {"r²SCAN": 11.6, "PBEsol": 11.9, "RPBE": 11.5, "spread": 0.4}}, "in_r²SCAN": {"with_no_vacancy": {"distance_from_the_site_Å": 0.4, "neighbours": {"N": {"count": 2, "shortest_Å": 2.27, "mean_Å": 2.27}, "W": {"count": 9, "shortest_Å": 2.78, "mean_Å": 3.04}}, "charge_e": 0.72, "volume_Å³": 15.9, "moment_μB": 0.0}, "at_the_start": {"neighbours": {"N": {"count": 4, "shortest_Å": 2.26, "mean_Å": 2.42}, "W": {"count": 8, "shortest_Å": 2.78, "mean_Å": 3.04}}, "charge_e": 0.87, "volume_Å³": 16.0, "moment_μB": 0.0, "atoms_near": "N 0.82 -0.62 -2.01; N 0.80 1.82 1.42; N -0.10 -0.78 2.32; N -1.99 -1.44 0.68; W 2.41 -1.05 -0.90; W 1.39 -1.89 1.52; W -2.76 0.45 0.30; N -2.10 0.83 -1.75; W 2.26 1.84 -0.38; W -1.06 2.50 -1.32; N -1.92 2.35 0.57; W -0.60 -0.09 -3.05; N 0.91 2.61 -1.47; N -1.70 -1.75 -2.30; W 1.27 0.50 3.13; W -2.02 -0.21 2.79; N 1.77 -2.97 -0.22; W -1.30 -2.76 1.73; W -0.85 2.51 2.33"}, "at_the_top": {"neighbours": {"N": {"count": 3, "shortest_Å": 2.24, "mean_Å": 2.35}, "W": {"count": 7, "shortest_Å": 2.75, "mean_Å": 3.04}}, "charge_e": 0.97, "volume_Å³": 16.5, "moment_μB": 0.0, "atoms_near": "N 1.20 -0.05 -1.89; N -1.81 -0.98 0.98; N 0.18 -0.27 2.52; N -1.27 -1.20 -1.94; N -1.78 1.37 -1.54; W -2.53 0.96 0.53; W 1.67 -1.38 1.71; W 2.66 -0.52 -0.76; N 1.09 2.30 1.54; W -0.31 0.51 -2.95; W -1.03 -2.28 2.01; N 2.05 -2.50 -0.02; W -0.75 3.04 -1.10; N -1.66 2.85 0.76; W 2.52 2.33 -0.09; W -1.73 0.33 3.02; N 1.17 3.07 -1.24"}, "moving_most_across_the_top": "the guest", "at_the_end": {"neighbours": {"N": {"count": 4, "shortest_Å": 2.07, "mean_Å": 2.21}, "W": {"count": 7, "shortest_Å": 2.77, "mean_Å": 3.15}}, "charge_e": 1.5, "volume_Å³": 14.1, "moment_μB": 0.0}, "jump_Å": 2.34, "neighbours_left_behind": 7, "other_atoms_that_moved_over_1_Å": [], "band": [[0.0, 0.0], [0.2, 0.06], [0.7, 0.16], [1.0, 0.08], [1.3, 0.03], [1.5, -0.11], [1.8, -0.15], [2.1, -0.26], [2.2, -0.37], [2.4, -0.46], [2.3, -0.56]], "moved_with_spin": false, "rise_in_the_cell's_pressure_from_start_to_top_GPa": -0.42, "estimated_change_at_a_relaxed_volume_eV": {"barrier": 0.02}}}, {"hop": 2, "cell": 1, "between_sites_of": "W", "no_barrier": "From both sites the guest relaxed to within 1 Å of one place, so it makes no hop between them.", "no_binding": "The guest's places with and without the vacancy are 2.0 Å apart, so the difference between two sites would count as binding.", "doubts": ["At the start, the guest lies over 1 Å from its place in the hop of the host's own atom."], "substitution_energy_eV": {"r²SCAN": 2.26, "PBEsol": 2.19, "RPBE": 2.07}, "barrier_of_the_host's_own_atom_eV": {"r²SCAN": 0.85, "PBEsol": 0.78, "RPBE": 0.73}, "vacancy's_formation_energy_with_no_guest_eV": {"r²SCAN": 1.59, "PBEsol": 1.97, "RPBE": 1.27}, "in_r²SCAN": {"with_no_vacancy": {"distance_from_the_site_Å": 0.7, "neighbours": {"N": {"count": 4, "shortest_Å": 2.14, "mean_Å": 2.36}, "W": {"count": 7, "shortest_Å": 2.73, "mean_Å": 3.02}}, "charge_e": 1.03, "volume_Å³": 16.1, "moment_μB": 0.0}, "at_the_start": {"neighbours": {"N": {"count": 3, "shortest_Å": 2.01, "mean_Å": 2.11}, "W": {"count": 5, "shortest_Å": 2.86, "mean_Å": 3.12}}, "charge_e": 1.39, "volume_Å³": 15.7, "moment_μB": 0.0, "atoms_near": "N 0.07 -1.23 1.59; N 0.01 -1.51 -1.51; N -2.08 0.59 0.07; W 0.47 2.69 -0.85; W -0.20 0.05 -2.86; N 2.35 0.42 1.68; W 1.37 2.15 1.75; N -0.45 2.85 1.13; N -2.00 -2.50 0.05; W 3.11 1.30 0.06; W -2.19 2.58 0.10; W -0.13 -3.21 1.30; N 0.30 2.19 -2.77; W -0.90 -1.02 3.28"}}}, {"hop": 3, "cell": 2, "between_sites_of": "W", "no_binding": "The guest's places with and without the vacancy are 1.9 Å apart, so the difference between two sites would count as binding.", "doubts": ["At the start, the guest lies over 1 Å from its place in the hop of the host's own atom."], "barrier_eV": {"r²SCAN": 0.39, "PBEsol": 0.26, "RPBE": 0.21}, "end_over_start_eV": {"r²SCAN": 0.07, "PBEsol": 0.06, "RPBE": -0.03}, "substitution_energy_eV": {"r²SCAN": 2.29, "PBEsol": 2.37, "RPBE": 2.42}, "barrier_of_the_host's_own_atom_eV": {"r²SCAN": 1.75, "PBEsol": 1.77, "RPBE": 1.7}, "vacancy's_formation_energy_with_no_guest_eV": {"r²SCAN": 1.21, "PBEsol": 1.61, "RPBE": 0.85}, "log10_of_the_hop's_rate_per_s": {"100 °C": {"r²SCAN": 7.7, "PBEsol": 9.4, "RPBE": 10.1, "spread": 2.4}, "400 °C": {"r²SCAN": 10.3, "PBEsol": 11.2, "RPBE": 11.6, "spread": 1.3}}, "in_r²SCAN": {"with_no_vacancy": {"distance_from_the_site_Å": 0.6, "neighbours": {"N": {"count": 4, "shortest_Å": 2.09, "mean_Å": 2.17}, "W": {"count": 8, "shortest_Å": 2.79, "mean_Å": 3.16}}, "charge_e": 1.64, "volume_Å³": 13.6, "moment_μB": 0.0}, "at_the_start": {"neighbours": {"N": {"count": 4, "shortest_Å": 2.0, "mean_Å": 2.18}, "W": {"count": 4, "shortest_Å": 2.91, "mean_Å": 3.1}}, "charge_e": 1.7, "volume_Å³": 15.1, "moment_μB": 0.0, "atoms_near": "N -1.72 0.34 0.95; N 1.11 1.70 0.43; N 1.79 -0.83 1.09; N -0.03 0.43 -2.35; W 1.61 -2.42 -0.20; W 0.74 -1.49 -2.39; N -2.35 -2.05 -0.02; W 2.95 0.94 0.86; N 0.07 -3.29 0.44; N -1.40 -1.62 -2.55; W -2.82 -0.97 1.57; N 2.57 -0.58 -2.33; W -1.11 -3.13 -1.17; W 0.56 2.80 2.09; N -0.15 1.46 3.27"}, "at_the_top": {"neighbours": {"N": {"count": 2, "shortest_Å": 2.02, "mean_Å": 2.07}, "W": {"count": 4, "shortest_Å": 3.09, "mean_Å": 3.23}}, "charge_e": 1.37, "volume_Å³": 17.3, "moment_μB": 0.0, "atoms_near": "N -1.31 -0.05 1.54; N 1.44 1.37 0.72; N 0.50 -0.03 -2.51; N 2.14 -1.16 1.38; N -1.36 2.63 -0.04; W 1.17 -1.90 -2.14; W -1.46 0.14 -2.73; N -1.99 -2.40 0.31; N -0.95 -2.00 -2.23; W 1.97 -2.68 0.15; W -2.46 -1.34 1.93; N -3.13 -0.16 -1.41; W 3.24 0.55 1.16; W 0.94 2.44 2.38; W 1.22 1.64 -2.95"}, "moving_most_across_the_top": "the guest", "at_the_end": {"neighbours": {"N": {"count": 3, "shortest_Å": 2.02, "mean_Å": 2.09}, "W": {"count": 4, "shortest_Å": 2.81, "mean_Å": 3.19}}, "charge_e": 1.51, "volume_Å³": 16.0, "moment_μB": 0.0}, "jump_Å": 1.34, "neighbours_left_behind": 6, "other_atoms_that_moved_over_1_Å": [], "band": [[0.0, 0.0], [0.0, 0.02], [0.0, -0.01], [0.1, -0.01], [0.2, 0.1], [0.4, 0.3], [0.6, 0.36], [0.8, 0.34], [1.2, 0.11], [1.3, 0.06]], "band's_warnings": ["neb_end_point"], "moved_with_spin": false, "rise_in_the_cell's_pressure_from_start_to_top_GPa": 0.24, "estimated_change_at_a_relaxed_volume_eV": {"barrier": 0.0}}}, {"hop": 4, "cell": 3, "between_sites_of": "W", "barrier_eV": {"r²SCAN": 0.31, "PBEsol": 0.26, "RPBE": 0.38}, "end_over_start_eV": {"r²SCAN": -1.3, "PBEsol": -1.29, "RPBE": -0.81}, "substitution_energy_eV": {"r²SCAN": 3.41, "PBEsol": 3.4, "RPBE": 3.17}, "binding_to_the_vacancy_eV": {"r²SCAN": 0.52, "PBEsol": 0.46, "RPBE": 0.33}, "activation_over_the_host's_own_atom_eV": {"r²SCAN": -1.6, "PBEsol": -1.57, "RPBE": -1.43}, "barrier_of_the_host's_own_atom_eV": {"r²SCAN": 1.4, "PBEsol": 1.37, "RPBE": 1.48}, "vacancy's_formation_energy_with_no_guest_eV": {"r²SCAN": 0.33, "PBEsol": 0.96, "RPBE": -0.12}, "log10_of_the_hop's_rate_per_s": {"100 °C": {"r²SCAN": 8.7, "PBEsol": 9.4, "RPBE": 7.7, "spread": 1.7}, "400 °C": {"r²SCAN": 10.8, "PBEsol": 11.2, "RPBE": 10.3, "spread": 0.9}}, "in_r²SCAN": {"with_no_vacancy": {"distance_from_the_site_Å": 0.3, "neighbours": {"N": {"count": 5, "shortest_Å": 2.11, "mean_Å": 2.33}, "W": {"count": 7, "shortest_Å": 2.68, "mean_Å": 3.01}}, "charge_e": 1.29, "volume_Å³": 13.9, "moment_μB": 0.0}, "at_the_start": {"neighbours": {"N": {"count": 4, "shortest_Å": 2.01, "mean_Å": 2.2}, "W": {"count": 5, "shortest_Å": 2.76, "mean_Å": 2.98}}, "charge_e": 1.54, "volume_Å³": 14.0, "moment_μB": 0.0, "atoms_near": "N 1.40 -1.40 -0.33; N -1.83 -1.02 0.38; N 0.69 0.50 1.98; N 0.53 1.83 -1.64; N -1.12 2.32 0.75; W -2.60 0.92 -0.15; W 1.04 2.41 0.90; W 0.66 -2.02 -2.09; W -2.01 -1.65 -1.51; W 3.21 -0.89 -0.61; W 1.55 0.79 -3.04; N -0.69 -3.28 -1.18"}, "at_the_top": {"neighbours": {"N": {"count": 3, "shortest_Å": 1.98, "mean_Å": 1.99}, "W": {"count": 5, "shortest_Å": 2.86, "mean_Å": 3.16}}, "charge_e": 1.79, "volume_Å³": 14.7, "moment_μB": 0.0, "atoms_near": "N 1.48 -0.80 -1.05; N 0.94 1.03 1.41; N -1.81 -0.74 -0.46; N -0.91 2.68 0.08; W -2.41 1.28 -0.83; N -1.21 -2.11 1.78; W 1.22 2.80 0.21; N 1.60 -1.49 2.24; N 0.76 2.26 -2.17; W 0.86 -1.60 -2.73; W -2.86 -1.03 1.26; W -1.94 -1.36 -2.33; N -0.51 -2.86 -1.85; W 2.70 0.23 2.22; W 0.25 1.72 3.12"}, "moving_most_across_the_top": "the guest", "at_the_end": {"neighbours": {"N": {"count": 6, "shortest_Å": 2.03, "mean_Å": 2.19}, "W": {"count": 4, "shortest_Å": 2.95, "mean_Å": 3.19}}, "charge_e": 2.2, "volume_Å³": 11.2, "moment_μB": 0.0}, "jump_Å": 1.87, "neighbours_left_behind": 5, "other_atoms_that_moved_over_1_Å": [], "band": [[0.0, 0.0], [0.3, 0.1], [0.8, 0.35], [1.1, 0.03], [1.5, -0.86], [1.7, -1.22], [1.7, -1.31], [1.8, -1.27], [1.8, -1.23], [1.8, -1.23], [1.9, -1.28]], "band's_warnings": ["neb_end_point"], "moved_with_spin": false, "rise_in_the_cell's_pressure_from_start_to_top_GPa": -0.31, "estimated_change_at_a_relaxed_volume_eV": {"barrier": 0.02}}}], "run_times": ["r²SCAN relaxations and elastic bands in our DFT code, for a hop into a vacancy, 4 runs (111 atoms): 33 to 55 s each on one H200.", "searches for lower electronic states, and single points in r²SCAN, PBEsol and RPBE, in our DFT code, 9 runs (111 to 112 atoms): 28 to 101 s each on one H200.", "a search for paths on the learned potential PET-MAD-S 1.6, 4 runs (111 atoms): 107 to 664 s each on 4 vCPUs (AMD EPYC).", "r²SCAN relaxations and elastic bands in our DFT code, for a hop into a vacancy, 4 runs (111 atoms): 143 to 1,741 s each on 16 vCPUs (AMD EPYC).", "r²SCAN relaxations in our DFT code, of a guest on the host's site, 4 runs (112 atoms): 165 to 261 s each on 8 vCPUs (AMD EPYC).", "searches for lower electronic states, and single points in r²SCAN, PBEsol and RPBE, in our DFT code, 4 runs (112 atoms): 672 to 928 s each on 16 vCPUs (AMD EPYC).", "r²SCAN relaxation of an element's crystal in our DFT code, 2 runs (1 to 2 atoms): 9 to 33 s each on 8 vCPUs (AMD EPYC).", "PBEsol relaxation of an element's crystal in our DFT code, 2 runs (1 to 2 atoms): 7 to 26 s each on 8 vCPUs (AMD EPYC).", "RPBE relaxation of an element's crystal in our DFT code, 2 runs (1 to 2 atoms): 8 to 28 s each on 8 vCPUs (AMD EPYC).", "searches for lower electronic states, and single points in r²SCAN, PBEsol and RPBE, in our DFT code, 2 runs (112 atoms): 30 to 36 s each on one H100."]}